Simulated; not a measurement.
{"property": "binding energies and charge levels of a defect pair", "host": "4H-SiC", "formula": "SiC", "space_group": "P6_3mc", "defect": "P on a site of Si next to P on a site of Si", "symbol": "P_Si–P_Si", "method": "The defects' values and the gaps are calculated by DFT, and not measured. The main ones are the hybrid HSE06's, with r²SCAN's beside them where those were obtained. The program is the DFT code, a plane-wave PAW code, at 420 eV, with one mean-value k-point in each supercell. In every functional the cell is held at r²SCAN's lattice, and the host's sites and the distances between them are r²SCAN's. At each charge r²SCAN relaxed many starts in the small cell (sites, bonds made or broken, spins and random moves), and the best of those in the main cell. HSE06 then relaxed the best few at the charges that might be stable, with further starts where a carrier might settle on one atom. In the main cell the lowest states' energies add r²SCAN's change from that k-point to a 2×2×2 mesh. Charged cells have Kumagai and Oba's correction (Phys. Rev. B 89, 195205), by our own code, with the static permittivity. Band edges are the perfect crystal's in the same functional, a hybrid's from a coarse mesh plus r²SCAN's change to a fine one, and they aren't shifted to the measured gap. As a check of the size, r²SCAN's lowest structures were relaxed again in the large cell. There is no spin–orbit coupling, dispersion term or vibrational energy. Each run's spin is collinear and fixed. Open shells with no net spin were tried only on dangling bonds in a covalent crystal, or where some moments had turned over by themselves. Holes on separate anions were mostly tried only with parallel spins, so their net spin is undecided.", "known_error": "Against 60 measured levels of pairs, most of them in Si and none a deep one in an oxide, this method's HSE06 missed by 0.09 eV on average and by at most 0.42, so close levels or spins may be in the wrong order, and 14 of the 60 came out metastable or at or beyond a band's edge. Against 18 measured binding energies HSE06 missed by 0.21 eV on average and by at most 0.74, nearly always binding too strongly. Other functionals' values weren't checked against measurements. Levels in wide-gap oxides and nitrides are probably less sure, since they move with the share of exact exchange. The large cell moved about 95% of r²SCAN's levels and bindings by 0.09 eV or less, though it tends to move a layered host's further. Searching 61 defects again, with three times the random moves, found a lower state in HSE06 for 5 of them, by 0.2 to 0.5 eV, and at 7 of 183 stable charges.", "definitions": "The two parts are nearest neighbours of their kinds of site, and an interstitial lies beside its partner or on an atom beside it. A binding energy is the separate parts' energy less the pair's, so it's positive where they attract. At a fixed charge the parts share it in the cheapest way that their counted states allow, which may leave a hole (h⁺) or an electron (e⁻) to the crystal. At a given Fermi level each has its own stable charge, and electrons come and go at that level. A neutral defect is the lowest of its neutral state and its charged ones with their carriers given to the crystal, at the band's edge or self-trapped. Each charge has the lowest sites, shape and spin that were found for it, so a level may join states on unlike sites. Levels are thermodynamic. Stable charges, structures and unlabelled values are HSE06's. A level at or just beyond an edge is of a localised state, and may lie inside the real gap, above all where HSE06's is too narrow. Another functional's values are for the same charges, from its own valence band, and may lie outside its own gap. They're left out where no such state was obtained in it, or its lowest isn't counted. A state isn't counted if a carrier has over 30% of its weight spread on the far half of the atoms, so shallow, hydrogen-like levels are missing, and such a donor or acceptor shows as charged across the gap. Nor is one in which the host breaks down at an extreme charge, by joining its anions with more holes than the parts bring or by further atoms leaving their sites, though most that have a milder charge's shape do count, as do most pairs with v_O at +2. Such states weren't searched in full. A state's energy is its cell's less the perfect cell's, with its electrons exchanged at the valence band's top and no reservoir for its atoms. Its nearest atoms are in Å from its middle. An atom's moment is the spin in its share of the cell, which can be a neighbour's dangling bond's. A small v is a vacancy.", "notes_with_values_in_HSE06_unless_they_name_another_method": [], "band_gap_eV": {"HSE06": 3.14, "r2SCAN": 2.6}, "binding_energies": {"at_fixed_charge": [{"reaction": "P_Si(+1) + P_Si(+1) → P_Si–P_Si(+2)", "binding_eV": {"HSE06": -0.51, "r2SCAN": -0.5, "r2SCAN_in_the_large_cell": -0.48}}, {"reaction": "P_Si(+1) + P_Si(+1) + e⁻ → P_Si–P_Si(+1)", "binding_eV": {"HSE06": -0.19}}, {"reaction": "P_Si(+1) + P_Si(+1) + 2 e⁻ → P_Si–P_Si(0)", "binding_eV": {"HSE06": -0.09}}], "by_fermi_level_in_HSE06": [{"fermi_level": "the valence band's top", "reaction": "P_Si(+1) + P_Si(+1) → P_Si–P_Si(+2)", "binding_eV": {"HSE06": -0.51}}, {"fermi_level": "mid-gap", "reaction": "P_Si(+1) + P_Si(+1) → P_Si–P_Si(+2)", "binding_eV": {"HSE06": -0.51}}, {"fermi_level": "the conduction band's bottom", "reaction": "P_Si(+1) + P_Si(+1) + 2 e⁻ → P_Si–P_Si(0)", "binding_eV": {"HSE06": -0.09}}], "between_neutral_defects_in_HSE06": {"binding_eV": {"HSE06": -0.09}, "with_their_carriers_in_the_crystal": ["P_Si(+1)"]}}, "stable_charges_in_HSE06": [2, 1, 0], "charge_transition_levels": [{"transition": "(+2/+1)", "above_valence_band_eV": {"HSE06": 2.81}, "below_conduction_band_in_HSE06_eV": 0.33}, {"transition": "(+1/0)", "above_valence_band_eV": {"HSE06": 3.04}, "below_conduction_band_in_HSE06_eV": 0.1}], "parts_alone": {"P_Si": {"stable_charges_in_HSE06": [1], "charge_transition_levels": []}}, "states": [{"method": "HSE06, with r²SCAN's change to the finer mesh in its energy", "charge": 2, "stable_for_fermi_levels_eV": [0.0, 2.81], "net_spin_μB": 0, "structure": "One P lies on a 4-fold site of Si, with 4 C at 1.81 to 1.86 Å. One P lies on a 4-fold site of Si, with 4 C at 1.81 to 1.86 Å. Those two atoms are 3.08 Å apart.", "energy_eV": {"HSE06": -240.614}, "of_which_Kumagai_Oba_correction_eV": 0.695, "nearest_atoms": ["P 0.77 -1.33 0.00", "P -0.77 1.33 0.00", "C -0.70 -2.18 -0.61", "C -2.24 0.48 -0.61", "C -0.76 1.34 1.81", "C 0.78 -1.33 1.81", "C 2.26 -2.17 -0.62", "C -0.75 3.04 -0.62", "C 0.73 0.42 -0.60"], "next_state_found": {"method": "HSE06, with r²SCAN's change to the finer mesh in its energy", "higher_by_eV": {"HSE06": 0.03}, "net_spin_μB": 0, "structure": "One P lies on a 4-fold site of Si, with 4 C at 1.81 to 1.86 Å. One P lies on a 4-fold site of Si, with 4 C at 1.81 to 1.86 Å. Those two atoms are 3.08 Å apart."}}, {"method": "HSE06, with r²SCAN's change to the finer mesh in its energy", "charge": 1, "stable_for_fermi_levels_eV": [2.81, 3.04], "net_spin_μB": 1, "structure": "One P lies on a 4-fold site of Si, with 4 C at 1.81 to 1.85 Å. One P lies on a 4-fold site of Si, with 4 C at 1.81 to 1.85 Å. Those two atoms are 3.09 Å apart. No atom near it has a moment of 0.1 μB.", "energy_eV": {"HSE06": -237.799}, "of_which_Kumagai_Oba_correction_eV": 0.206, "nearest_atoms": ["P 0.77 -1.34 0.00", "P -0.77 1.34 0.00", "C -2.24 0.48 -0.62", "C 0.78 -1.33 1.81", "C -0.70 -2.18 -0.62", "C -0.76 1.34 1.81", "C 2.26 -2.18 -0.62", "C -0.76 3.05 -0.62", "C 0.72 0.42 -0.59"], "next_state_found": {"method": "HSE06, with r²SCAN's change to the finer mesh in its energy", "higher_by_eV": {"HSE06": 0.03}, "net_spin_μB": 1, "structure": "One P lies on a 4-fold site of Si, with 4 C at 1.80 to 1.86 Å. One P lies on a 4-fold site of Si, with 4 C at 1.80 to 1.87 Å. Those two atoms are 3.10 Å apart. No atom near it has a moment of 0.1 μB."}}, {"method": "HSE06, with r²SCAN's change to the finer mesh in its energy", "charge": 0, "stable_for_fermi_levels_eV": [3.04, 3.14], "net_spin_μB": 0, "structure": "One P lies 0.67 Å from a 4-fold site of Si, with 3 C at 1.80 Å and 3 Si at 2.54 to 2.55 Å. One P lies on a 4-fold site of Si, with 4 C at 1.73 to 1.84 Å. Those two atoms are 3.64 Å apart.", "energy_eV": {"HSE06": -234.756}, "of_which_Kumagai_Oba_correction_eV": 0, "nearest_atoms": ["P 0.75 1.65 0.13", "P -0.75 -1.65 -0.13", "C 0.69 -0.92 -0.75", "C -0.80 1.92 -0.74", "C 2.30 1.92 -0.74", "C 0.75 1.02 1.81", "C -0.82 -3.39 -0.70", "C -2.27 -0.80 -0.71", "C -0.79 -1.66 1.71", "Si 0.75 2.84 2.38", "Si -0.75 3.70 -0.07", "Si 2.25 3.70 -0.08"], "next_state_found": {"method": "HSE06", "higher_by_eV": {"HSE06": 0.11}, "net_spin_μB": 0, "structure": "One P lies on a 4-fold site of Si, with 4 C at 1.81 to 1.86 Å. One P lies on a 4-fold site of Si, with 4 C at 1.80 to 1.86 Å. Those two atoms are 3.07 Å apart."}}], "search": {"charges_tried": [-2, -1, 0, 1, 2, 3, 4], "r2SCAN_relaxations_in_the_small_cell": 282, "r2SCAN_relaxations_in_the_main_cell": 18, "HSE06_relaxations": 10}, "host_crystal": {"lattice": "relaxed in r²SCAN", "primitive_cell_Å": ["3.0775 0.0000 0.0000", "-1.5388 2.6652 0.0000", "0.0000 0.0000 10.0765"], "atoms_Å": ["Si 0.0000 0.0000 10.0762", "Si 0.0000 0.0000 5.0380", "Si 0.0000 1.7768 2.5194", "Si 1.5388 0.8884 7.5577", "C 0.0000 0.0000 1.8885", "C 0.0000 0.0000 6.9268", "C 0.0000 1.7768 4.4143", "C 1.5388 0.8884 9.4526"], "static_permittivity_in_r2SCAN_xx_yy_zz": [9.7, 9.7, 10.4], "supercells": {"small": {"atoms": 96, "nearest_image_Å": 10.7}, "main": {"atoms": 160, "nearest_image_Å": 12.3, "matrix": [[0, 4, 0], [2, -1, -1], [-5, -2, 0]], "k_point": [0.188, 0.145, 0.25]}, "large": {"atoms": 320, "nearest_image_Å": 15.9}}}, "run_times": ["search of many r²SCAN relaxations, four at a time, in the small cell, 9 runs (96 atoms): 445 to 1,682 s each on 16 vCPUs (AMD EPYC, Intel Xeon).", "r²SCAN relaxation, in the main cell, 19 runs: 27 to 119 s each on 8 vCPUs (AMD EPYC, Intel Xeon).", "HSE06 band edges, in the primitive cell (8 atoms): 8 s on 32 vCPUs (AMD EPYC).", "r²SCAN band edges, in the primitive cell, 2 runs (8 atoms): 6 to 10 s each on 32 vCPUs (AMD EPYC).", "HSE06 relaxation, in the main cell, 11 runs: 5 to 12 s each on one H100.", "r²SCAN single point, in the main cell on 2×2×2 k-points, 18 runs: 29 to 102 s each on 16 vCPUs (AMD EPYC).", "r²SCAN single point, in the main cell, 9 runs: 20 to 52 s each on 8 vCPUs (AMD EPYC, Intel Xeon).", "r²SCAN relaxation, in the large cell: 31 s on 32 vCPUs (AMD EPYC).", "r²SCAN relaxation, in the large cell, 3 runs: 4 to 6 s each on one H100."]}